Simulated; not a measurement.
{"formula": "KLi2CeCl6", "space_group": "R3", "property": "band gap", "method": {"name": "HSE06, without phonons or spin–orbit coupling", "program": "dft", "known_error": "We have no test on such magnets, and in our tests on 44 magnetic insulators of 3d metals HSE06 missed the measured gap by 0.7 eV on average."}, "notes": ["HSE06's band edges were sought on its k-mesh, at points where the ground state's bands lie at or near their edges, and where its own levels pointed to a narrower gap. So a place that symmetry doesn't fix is usually taken from those bands, and is only rough.", "Coordinates of k are in the reciprocal axes of the conventional cell.", "The remaining notes are on the crystal's structure and ground state.", "r²SCAN+U can choose the wrong magnetic order, or give one to a crystal that really has none."], "caution": "The crystal's structure or ground state is in some doubt; see the notes after the results.", "structure": {"cell": {"a": 6.928, "c": 18.214}, "sites": [["K", "3a", 0, 0, 0], ["Li", "3a", 0, 0, 0.2198], ["Li", "3a", 0, 0, 0.725], ["Ce", "3a", 0, 0, 0.5201], ["Cl", "9b", 0.0005, 0.3726, 0.4623], ["Cl", "9b", 0.0935, 0.7522, 0.2917]], "relaxed_in": "r²SCAN+U (U = 1 eV on Ce)", "starting_structure": "a calculated one from the Alexandria database"}, "values": {"band_gap_eV": 4.85, "gap_type": "direct", "valence_top_at": "near k = (0.48, −0.33, 0.36)", "conduction_bottom_at": "near k = (0.48, −0.33, 0.36)", "least_direct_gap_eV": 4.85, "sizes_of_the_largest_moments_within_atomic_spheres_μB": {"Ce": 0.98}}, "ground_state": {"method": "r²SCAN+U", "program": "dft", "energy_above_hull_meV_per_atom": 53, "band_gap_eV": 2.14, "magnetic_order": "ferromagnetic", "kind_of_order_is_decided_in_this_method": false}, "notes_on_the_results": {"notes": ["Both edges belong to the majority spin.", "The valence bands are as high at the zone-boundary point k = (0.5, 0, 0.5), to within 0.01 eV.", "The remaining notes are on the crystal's structure and ground state.", "The magnetic order is undecided, since the lowest states are too close to rank with confidence."]}, "run_times": {"this_property": ["HSE06 single point with band energies (10 atoms, 3×3×3 k-mesh, bands at 6 k-points, spin-polarised): 3.0 min on 16 vCPUs (Intel Xeon)."]}}